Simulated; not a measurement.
{"formula": "AgAlS2", "space_group": "I-42d", "property": "vacancy", "of": {"defect": "S vacancy", "charge": 0}, "method": {"name": "r²SCAN supercell, relaxed in a fixed cell", "program": "dft", "known_error": "In 25 pure metals the vacancy's energy was 0.3 eV from the measured one on average and up to 1.1 eV off, and five vacancies other than O's in compounds with a gap were 0.2 to 1.1 eV too low; no alloy or metallic compound was checked, and of magnetic compounds only two oxides, whose O vacancies were 0.3 and 0.9 eV too high."}, "notes": ["It is in a supercell of 64 atoms that repeats every 11.5 Å.", "In the compound the chemical potential of S is at most its element's, and wherever it is lower, the vacancy costs less by as much.", "Only the neutral defect was calculated, though in a crystal with a gap a charged one may cost less.", "The remaining notes are on the crystal's structure and ground state.", "r²SCAN puts Cu's and Ag's filled d levels too high, so such a compound's gap is typically 0.6 to 1.1 eV too narrow, and can close."], "values": {"formation_energy_with_its_atom_put_in_its_element_eV": 3.13, "the_same_with_no_atom_moved_eV": 4.49, "element_as": "orthorhombic S₈ (space group Fddd)", "change_of_net_moment_muB": 0.0}, "structure": {"cell": {"a": 5.731, "c": 10.342}, "sites": [["Ag", "4a", 0, 0, 0], ["Al", "4b", 0, 0, 0.5], ["S", "8d", 0.2952, 0.25, 0.125]], "relaxed_in": "r²SCAN", "starting_structure": "a measured one from the Crystallography Open Database"}, "ground_state": {"method": "r²SCAN", "program": "dft", "energy_above_hull_meV_per_atom": 0, "magnetic_order": "none"}, "notes_on_the_results": {"notes": ["Relaxing moves the nearest atoms: 2 Al by 0.15 Å inwards on average; 2 Ag by 1.05 Å inwards on average. The distances that shorten by 0.4 Å or more, to under 3.6 Å, are 1 Ag–Ag from 3.86 to 2.67 Å, 2 Ag–Al from 4.05 to 2.87 Å, 2 Ag–Al from 3.86 to 2.88 Å and 2 Ag–Ag from 3.86 to 3.45 Å.", "The crystal's gap in r²SCAN is 2.51 eV, and the vacancy leaves 2.0 empty states in it, about 2.2 eV above the valence band. Its filled levels lie in the valence band or near it, so any electrons that it frees have gone there.", "A learned potential (PET-OMat) gave DFT its first guess, and found no other low minimum by pushing the atoms around this vacancy. From the undistorted crystal, DFT reached the same energy."]}, "run_times": {"this_property": ["The learned potential PET-OMat, relaxations of a supercell with a vacancy (63 atoms, 1 defect position): 36 s on 16 vCPUs (Intel Xeon).", "r²SCAN relaxation in a fixed cell, 3 runs (9 k-points): from 1.8 min (63 atoms, 6 steps) to 8.6 min (63 atoms, 11 steps) on 16 vCPUs (AMD EPYC), summing to 14 min.", "r²SCAN single point, 6 runs (63 atoms): from 27 s (9 k-points) to 3.4 min (9 k-points, spin-polarised) on 16 vCPUs, summing to 10 min.", "r²SCAN single point, 2 runs (8 atoms): 2 s (72 k-points) and 3 s (128 k-points) on 4 vCPUs (AMD EPYC).", "Together these used 6.5 vCPU-hours.", "Its runs, timed or not, include those on the perfect crystal, but not any shared ones behind its element's energy."]}}